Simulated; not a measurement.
{"formula": "ZrS2", "space_group": "P6_3mc", "property": "point defect", "of": {"defect": "P on S's site", "site": ["S", "2b", "1/3", "2/3", 0.3785]}, "method": {"name": "HSE06 supercell at one k-point, with the atoms held where r²SCAN+rVV10 left them after a search in PBEsol, and corrected for its size", "program": "VASP 6.6.1, with our DFT code for the band gap and the permittivities, and pydefect 0.10.1 for the correction"}, "notes": ["Charges from +1 to −1 were calculated, in a supercell of 54 atoms whose images lie 11.0 Å apart. There, at one mean-value k-point, away from Γ, VASP relaxed eleven defect structures with PBEsol, and then, with r²SCAN+rVV10, the best at each charge that the defect held. A relaxation stops, often at its first step in the second functional, once it is predicted to gain under 4 meV more in the first or 8 meV in the second, and that gain is counted. One that runs out of steps may have up to 50 meV left. The size correction (after Kumagai and Oba) uses a static permittivity of 5 to 43 by axis. Of two sites it is on the one that is lowest at a charge of −1, by 0.01 eV in PBEsol. Its other charges were started only there, and on another site its levels may differ.", "Only the nearest neighbours are listed, so longer bonds may be left out.", "The remaining notes are on the crystal's structure and ground state.", "The gap in r²SCAN+rVV10 is typically 20 to 30% too narrow, by our tests."], "caution": "Some of these results are doubtful; see the notes after them.", "values": {"host_band_gap_eV": 1.78, "stable_charges": [1, -1], "further_charges_may_be_stable": true, "transition_levels": [{"charges": "+1/-1", "above_valence_band_eV": 0.63, "below_conduction_band_eV": 1.15}]}, "structure": {"cell": {"a": 3.677, "c": 11.854}, "sites": [["Zr", "2b", "1/3", "2/3", 0], ["S", "2a", 0, 0, 0.1216], ["S", "2b", "1/3", "2/3", 0.3785]], "relaxed_in": "r²SCAN+rVV10", "starting_structure": "a calculated one from the Open Quantum Materials Database"}, "ground_state": {"method": "r²SCAN+rVV10", "program": "our DFT code", "energy_above_hull_meV_per_atom": 0, "magnetic_order": "none"}, "notes_on_the_results": {"notes": ["VASP then ran HSE06 on four of the defect's structures and on the perfect cell, with the atoms held. Those are the states that were stable in r²SCAN or might become so, and the hybrid hasn't tested any other charge. The valence-band top is the perfect cell's highest level, moved by r²SCAN's step from its k-point to the true top, and the gap of 1.8 eV is HSE06's by our DFT code.", "As the Fermi level rises through the gap, the defect's charge goes from +1 to −1. (+1/−1) lies 0.63 eV above the valence-band top and 1.15 eV below the conduction-band bottom. It takes more than one electron at once, but there the charge 0 lies 0.04 eV higher, so near that a negative U isn't shown.", "Counting from the valence-band top, the study from r²SCAN+rVV10's energies, in the same gap, has (+1/0) at 0.37 eV; (0/−1) at 0.62 eV.", "At a charge of −1, it has 3 Zr at 2.54 Å, where S had 3 Zr at 2.57 Å. At a charge of +1, it has 1 S at 2.33 Å and 3 Zr at 2.51 to 2.82 Å, where S had 3 Zr at 2.57 Å, and lies 0.6 Å off the site.", "In r²SCAN another spin lay about as low at a charge of +1. The hybrid wasn't run with that spin, so such a charge may be more stable than it seems here."], "on_the_method": {"known_error": "Only two deep acceptors' levels were checked, which were 0.06 and 0.13 eV deeper than measured."}}, "run_times": {"this_property": ["Our DFT code, r²SCAN single point, 2 runs (6 atoms): 6 s (72 k-points) and 8 s (400 k-points) on 4 vCPUs (AMD EPYC).", "Our DFT code, r²SCAN single point with band energies, 4 runs (6 atoms): from 6 s (72 k-points, bands at 24 k-points) to 9 s (72 k-points, bands at 64 k-points) on 4 vCPUs (AMD EPYC), summing to 30 s.", "Our DFT code, HSE06 single point with band energies (6 atoms, 192 k-points, bands at 1 k-point): 22 s on 16 vCPUs (AMD EPYC).", "Our DFT code, r²SCAN DFPT Γ-point phonons, permittivity and Born charges with their ground state (6 atoms, 192 k-points, 576-point k-mesh for the density and further k-points of its own for the field's response): 22 s on 16 vCPUs (AMD EPYC).", "pydefect, finite-size charge corrections, 20 runs: 2 to 4 s each on 4 vCPUs (AMD EPYC), summing to 58 s.", "Its runs, timed or not, include those on the perfect crystal, and the semilocal search for the defect's structures."]}}